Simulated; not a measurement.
{"series": "Binding of L, with a charge of 0, to give Fe(III) with 3 × L, at a net charge of +3", "what_changes": "the ligand L", "about": "These values are gathered from the members' own records, and the series may have further members that aren't given here. A pair of members is compared in the methods that have both. The methods disagree on it if two put it in opposite orders, each by more than any stated margin, and it's otherwise too close to tell if one is within that margin. Signs are counted likewise. A percentage is null where the mean size is within the margin. Agreement between methods doesn't show that they're right.", "quantities": [{"quantity": "log₁₀ K of binding, with 12 outer waters", "methods_and_checks": ["Single points in def2-TZVPD and SMD water, with any CCSD(T) in a local approximation (DLPNO) and near its basis limit, on B3LYP-D4's structures and vibrations of the lowest forms that a learned potential proposed, at 25 °C. Any CCSD(T) has ωB97M-V's outer waters. All methods share their arrangements, which scatter by about 6 kJ/mol a solute, so small differences between members may be chance. Against 553 binding constants that were measured, or follow from measured constants, ωB97M-V's values with 12 outer waters were 2.5 powers of ten off on average (50% of their mean size), with a mean error of +1.8. The other methods' average misses were: PBE0-D3(BJ) 3.3, r²SCAN-D4 2.9, CCSD(T) 2.5 (on 131). Between like-charged cases that differ only in the ion or the ligand, the 2741 changes were off by 67% of their measured mean size, and 92% of the 1754 of a power of ten or more had the right sign. Within one oxidation state, the 2708 changes were off by 67% of their measured mean size, and 92% of the 1736 of a power of ten or more had the right sign. The check of ωB97M-V, whose marks were 2 powers of ten, 50% and 85%, was missed."], "members": [{"member": "ammonia, as NH₃", "note": "[Fe(NH₃)₂(H₂O)₄]³⁺ + NH₃ ⇌ [Fe(NH₃)₃(H₂O)₃]³⁺ + H₂O.", "ωB97M-V": 2.1, "PBE0-D3(BJ)": 1.5, "r²SCAN-D4": 0.5}, {"member": "ethylenediamine, as C₂H₈N₂", "note": "[Fe(C₂H₈N₂)₂(H₂O)₂]³⁺ + C₂H₈N₂ ⇌ [Fe(C₂H₈N₂)₃]³⁺ + 2 H₂O. Its record lists a doubt.", "ωB97M-V": 12.6, "PBE0-D3(BJ)": 12.6, "r²SCAN-D4": 10.6}, {"member": "hydroxylamine, as NH₂OH", "note": "[Fe(NH₂OH)₂(H₂O)₄]³⁺ + NH₂OH ⇌ [Fe(NH₂OH)₃(H₂O)₃]³⁺ + H₂O.", "ωB97M-V": 5.2, "PBE0-D3(BJ)": 5.5, "r²SCAN-D4": 5.4}, {"member": "imidazole, as C₃H₄N₂", "note": "[Fe(C₃H₄N₂)₂(H₂O)₄]³⁺ + C₃H₄N₂ ⇌ [Fe(C₃H₄N₂)₃(H₂O)₃]³⁺ + H₂O.", "ωB97M-V": 1.4, "PBE0-D3(BJ)": 1.1, "r²SCAN-D4": 0.9}], "agreement": {"margin": 0.5, "all methods": {"on_each_member's_sign": {"agree": 3, "disagree": 0, "too_close_to_tell": 1}, "on_each_pair's_order": {"agree": 5, "disagree": 0, "too_close_to_tell": 1}}, "PBE0-D3(BJ) against ωB97M-V": {"on_each_member's_sign": {"agree": 4, "disagree": 0}, "on_each_pair's_order": {"agree": 5, "disagree": 0, "too_close_to_tell": 1}, "mean_difference": -0.15, "mean_absolute_difference_as_percent_of_the_mean_size": 5.6, "mean_absolute_difference_in_changes_between_members_as_percent_of_their_mean_size": 8.2}, "r²SCAN-D4 against ωB97M-V": {"on_each_member's_sign": {"agree": 3, "disagree": 0, "too_close_to_tell": 1}, "on_each_pair's_order": {"agree": 5, "disagree": 0, "too_close_to_tell": 1}, "mean_difference": -0.975, "mean_absolute_difference_as_percent_of_the_mean_size": 20.2, "mean_absolute_difference_in_changes_between_members_as_percent_of_their_mean_size": 21.0}}}, {"quantity": "log₁₀ K of binding, with no outer waters", "methods_and_checks": ["Single points in def2-TZVPD and SMD water, with any CCSD(T) in a local approximation (DLPNO) and near its basis limit, on B3LYP-D4's structures and vibrations of the lowest forms that a learned potential proposed, at 25 °C. Each species' form was chosen by ωB97M-V, allowing for outer waters, and so needn't be its lowest without them, or in another method. Against 553 binding constants that were measured, or follow from measured constants, ωB97M-V's values with no outer waters were 9.3 powers of ten off on average (185% of their mean size), with a mean error of +9.3. The other methods' average misses were: PBE0-D3(BJ) 10.0, r²SCAN-D4 10.1, LC-ωPBE-D3(BJ) 10.4, CCSD(T) 9.1 (on 188). Between like-charged cases that differ only in the ion or the ligand, the 2741 changes were off by 121% of their measured mean size, and 93% of the 1754 of a power of ten or more had the right sign. Within one oxidation state, the 2708 changes were off by 120% of their measured mean size, and 93% of the 1736 of a power of ten or more had the right sign. The check of ωB97M-V, whose marks were 2 powers of ten, 50% and 85%, was missed."], "members": [{"member": "ammonia, as NH₃", "note": "[Fe(NH₃)₂(H₂O)₄]³⁺ + NH₃ ⇌ [Fe(NH₃)₃(H₂O)₃]³⁺ + H₂O.", "ωB97M-V": 6.1, "PBE0-D3(BJ)": 6.9, "r²SCAN-D4": 6.0, "LC-ωPBE-D3(BJ)": 7.3}, {"member": "ethylenediamine, as C₂H₈N₂", "note": "[Fe(C₂H₈N₂)₂(H₂O)₂]³⁺ + C₂H₈N₂ ⇌ [Fe(C₂H₈N₂)₃]³⁺ + 2 H₂O. Its record lists a doubt.", "ωB97M-V": 19.0, "PBE0-D3(BJ)": 20.5, "r²SCAN-D4": 19.2, "LC-ωPBE-D3(BJ)": 22.1}, {"member": "hydroxylamine, as NH₂OH", "note": "[Fe(NH₂OH)₂(H₂O)₄]³⁺ + NH₂OH ⇌ [Fe(NH₂OH)₃(H₂O)₃]³⁺ + H₂O.", "ωB97M-V": 5.7, "PBE0-D3(BJ)": 6.7, "r²SCAN-D4": 6.9, "LC-ωPBE-D3(BJ)": 6.6}, {"member": "imidazole, as C₃H₄N₂", "note": "[Fe(C₃H₄N₂)₂(H₂O)₄]³⁺ + C₃H₄N₂ ⇌ [Fe(C₃H₄N₂)₃(H₂O)₃]³⁺ + H₂O.", "ωB97M-V": 5.3, "PBE0-D3(BJ)": 5.7, "r²SCAN-D4": 5.0, "LC-ωPBE-D3(BJ)": 6.7}], "agreement": {"margin": 0.5, "all methods": {"on_each_member's_sign": {"agree": 4, "disagree": 0}, "on_each_pair's_order": {"agree": 4, "disagree": 1, "too_close_to_tell": 1}}, "PBE0-D3(BJ) against ωB97M-V": {"on_each_member's_sign": {"agree": 4, "disagree": 0}, "on_each_pair's_order": {"agree": 4, "disagree": 0, "too_close_to_tell": 2}, "mean_difference": 0.925, "mean_absolute_difference_as_percent_of_the_mean_size": 10.2, "mean_absolute_difference_in_changes_between_members_as_percent_of_their_mean_size": 8.4}, "r²SCAN-D4 against ωB97M-V": {"on_each_member's_sign": {"agree": 4, "disagree": 0}, "on_each_pair's_order": {"agree": 4, "disagree": 0, "too_close_to_tell": 2}, "mean_difference": 0.25, "mean_absolute_difference_as_percent_of_the_mean_size": 5.0, "mean_absolute_difference_in_changes_between_members_as_percent_of_their_mean_size": 11.6}, "LC-ωPBE-D3(BJ) against ωB97M-V": {"on_each_member's_sign": {"agree": 4, "disagree": 0}, "on_each_pair's_order": {"agree": 4, "disagree": 0, "too_close_to_tell": 2}, "mean_difference": 1.65, "mean_absolute_difference_as_percent_of_the_mean_size": 18.3, "mean_absolute_difference_in_changes_between_members_as_percent_of_their_mean_size": 16.4}}}, {"quantity": "the product's shortest bond from the centre to that ligand, in Å", "methods_and_checks": ["B3LYP-D4 in C-PCM water, with no outer waters. Each species' form was chosen by ωB97M-V, allowing for outer waters, and so needn't be its lowest without them, or in another method."], "members": [{"member": "ammonia, as NH₃", "note": "In [Fe(NH₃)₃(H₂O)₃]³⁺.", "B3LYP-D4": 2.105}, {"member": "ethylenediamine, as C₂H₈N₂", "note": "In [Fe(C₂H₈N₂)₃]³⁺.", "B3LYP-D4": 2.011}, {"member": "hydroxylamine, as NH₂OH", "note": "In [Fe(NH₂OH)₃(H₂O)₃]³⁺.", "B3LYP-D4": 1.971}, {"member": "imidazole, as C₃H₄N₂", "note": "In [Fe(C₃H₄N₂)₃(H₂O)₃]³⁺.", "B3LYP-D4": 2.051}]}]}